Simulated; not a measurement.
{"formula": "Sc6MgMn2", "space_group": "Immm", "property": "altermagnetism and spin splitting", "method": {"name": "r²SCAN", "program": "dft", "known_error": "Its classing of a given order agreed with a second analysis for all 137 antiferromagnets in our tests, so it is as sure as the calculated order and structure."}, "notes": ["These values belong to the calculated collinear order, which may well not be the real one, and another order would have others.", "The remaining notes are on the crystal's structure and ground state.", "r²SCAN can give a metal moments that are too large, or that the real one lacks, and can choose the wrong order."], "caution": "The crystal's structure or ground state is in some doubt; see the notes after the results.", "values": {"is_altermagnet": false, "largest_spin_moment_within_a_sphere_μB": 3.42}, "structure": {"cell": {"a": 9.415, "b": 8.977, "c": 9.528}, "sites": [["Sc", "8l", 0, 0.2107, 0.2476], ["Sc", "8m", 0.2902, 0, 0.3142], ["Sc", "8n", 0.2743, 0.187, 0], ["Mg", "2a", 0, 0, 0], ["Mg", "2c", 0.5, 0.5, 0], ["Mn", "4g", 0, 0.3558, 0], ["Mn", "4j", 0.5, 0, 0.1204]], "relaxed_in": "r²SCAN", "starting_structure": "a calculated one from the Alexandria database"}, "ground_state": {"method": "r²SCAN", "program": "dft", "energy_above_hull_meV_per_atom": 72, "magnetic_order": "antiferromagnetic", "kind_of_order_is_decided_in_this_method": false}, "notes_on_the_results": {"notes": ["In the calculated order, spins are opposed in all of the Mn2–Mn2 pairs at 2.29 Å and in none of the Mn1–Mn1 pairs at 2.59 Å. An element's sites are numbered as they come in the structure. The real crystal's pattern can be another.", "It isn't an altermagnet, since a translation takes one spin's atoms to the other's, which makes the two spins' bands the same at every k-point. None of the orders that were searched is one.", "The remaining notes are on the crystal's structure and ground state.", "The magnetic order is undecided, since the lowest states are too close to rank with confidence.", "In its magnetic order, a distortion strains the crystal by up to 0.3% and shifts atoms by up to 0.07 Å, which is averaged out in the structure that is given."]}}